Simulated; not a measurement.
{"formula": "BaAu2Te2", "space_group": "I4_1/amd", "property": "refractive index and optical absorption", "method": {"name": "r²SCAN+rVV10 by independent particles, moved to HSE06's gap, without excitons, local fields, phonons or spin–orbit coupling", "program": "dft", "known_error": "In our tests on 54 crystals with direct gaps over 1.2 eV, it missed the refractive index measured below the gap by 3% on average, while Abbe numbers were about a quarter too high, and absorption near the edge was often only half the measured."}, "notes": ["If p, d or f levels of Au and Te form a band edge, spin–orbit coupling mixes them, which can brighten a weak or forbidden transition, though not one that parity forbids, and can shrink the spread between polarisations.", "The onsets share the error of HSE06's gap. In our tests on 150 semiconductors to which it gave 1 to 4 eV, HSE06 missed the measured gap by 0.3 eV on average, and was up to about 1 eV too narrow in ionic ones.", "Coordinates of k are in the reciprocal axes of the conventional cell.", "The remaining notes are on the crystal's structure and ground state.", "The gap in r²SCAN+rVV10 is typically 20 to 30% too narrow, by our tests."], "caution": "Some of these results are doubtful; see the notes after them.", "values": {"refractive_index_at_long_wavelengths": 2.62, "electronic_permittivity": 6.88, "refractive_index_at_589_nm": 2.89, "refractive_index_at_589_nm_by_polarisation": {"across c": 2.79, "along c": 3.08}, "birefringence_at_long_wavelengths": 0.223, "birefringence_at_589_nm": 0.292, "abbe_number": null, "onset_of_direct_absorption_at_1_per_μm_eV": 1.84, "onset_above_band_gap_eV": 0.07, "onset_of_direct_absorption_at_10_per_μm_eV": 3.23, "direct_absorption_at_589_nm_per_μm": 1.9, "efficiency_of_an_ideal_solar_cell_0.5_μm_thick_by_direct_absorption_percent": 23.2}, "structure": {"origin_choice": 2, "cell": {"a": 6.929, "c": 14.36}, "sites": [["Ba", "4a", 0, 0.75, 0.125], ["Au", "8d", 0, 0, 0.5], ["Te", "8e", 0, 0.25, 0.1164]], "relaxed_in": "r²SCAN+rVV10", "starting_structure": "a guess, made by putting other elements into another crystal's structure, and relaxing or resizing it with learned potentials"}, "ground_state": {"method": "r²SCAN+rVV10", "program": "dft", "energy_above_hull_meV_per_atom": 101, "magnetic_order": "none"}, "notes_on_the_results": {"notes": ["Every transition is moved up by 0.52 eV, which makes the least direct gap 1.77 eV, as in HSE06. That is also its band gap.", "The transition across r²SCAN+rVV10's least direct gap, at the zone-boundary point k = (0, 0, 1), is weak: its Kane energy 2|p|²/m is 0.72 eV, as a mean over polarisations (0.00 across c and 2.2 along c). Several states lie at each end, and the Kane energy is summed over those at one end. The first transition at that point whose mean Kane energy is 1 eV or more lies 1.37 eV higher.", "Some polarisation reaches 1 per μm at 1.78 eV, and at 2.57 eV all of them do, a spread of 0.78 eV. By axis, it is first reached at 2.57 eV across c and 1.78 eV along c.", "Up to 9 eV, the mean ε₂, smoothed, has peaks of 13 at 4.3 eV and 11 at 5.2 eV.", "Light of 589 nm lies above the direct gap, so the index there is the real part of a complex one, which we haven't tested and which can change fast with the wavelength. The mean index rises by 0.2018 from 656 to 486 nm, for an Abbe number of 9.4, which doesn't count, since the crystal absorbs at or near those wavelengths.", "Sunlight (AM1.5G) offers 20.4 mA/cm² above the band gap of 1.77 eV, of which a film 500 nm thick on a mirror, with no reflection at its front, absorbs 17.2. With only the radiative loss of a perfect absorber with that gap, a film's efficiency would be 23.2%.", "Spin–orbit coupling, which is left out, narrows the least direct gap by 0.08 eV, and may move the onsets by as much.", "The remaining notes are on the crystal's structure and ground state.", "Another structure of this formula, one built by analogy with a form of BaAg₂Te₂, in space group Pnma, lies 49 meV per atom below the crystal."]}, "run_times": {"this_property": ["HSE06 single point with band energies (10 atoms, 75 k-points, bands at 1 k-point): 45 s on 16 vCPUs (AMD EPYC).", "r²SCAN+rVV10 single point with independent-particle optics, 2 runs (10 atoms, 75 k-points): 33 s (1 k-point for the optics, 28 empty bands) and 4.0 min (70 empty bands) on 4 vCPUs (AMD EPYC).", "Together these used 30 vCPU-minutes."]}}